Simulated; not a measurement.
{"property": "core-level binding energies and their shifts (XPS)", "surface": "fluorinated monoclinic HfO₂(001), with 7.6 bridging F per nm²", "species": "N2O (nitrous oxide), adsorbed whole. Its O is bonded to 1 Hf of the surface.", "structure_from": "r²SCAN+rVV10 in our DFT code relaxed it, after a search with a learned potential. It's the lowest structure found in which the adsorbate stays whole, and its reactions, which may lead lower, weren't searched for. In that functional it lies at -0.59 eV from the clean slab and the free adsorbate.", "series": ["Core levels after adsorption of oxidants on fluorinated monoclinic HfO₂(001), with 7.6 bridging F per nm², changing the oxidant", "Core levels after adsorption of N2O on monoclinic HfO₂(001), changing how the surface is ended"], "slab": "The slab was cut from the bulk crystal, with 4 trilayers, of which the lowest is held. Water was split on it, at places that were sought with the learned potential PET-MAD and ranked in r²SCAN+rVV10, and each OH was then replaced by F. Its back has the same ending, which is held too. Here its cell has 16 F, 57 O, 32 Hf and 2 N in all, on 1.06 nm², which makes 0.95 of the added species per nm². A form in which half of the F have changed places with O is lower by about 0.01 eV for each F. The clean face is metastable, as a rearranged form of a slab of 104 atoms lies about 0.2 eV lower in r²SCAN+rVV10.", "definition": "A binding energy is the energy that takes one electron out of that atom's core shell, with the other electrons relaxed and the nuclei held, as in the main line of an X-ray photoelectron spectrum (XPS). It counts from the clean face's vacuum level, with the substrate's own lines held where they are on the clean face, as spectra are aligned in practice. A measured spectrum counts from the sample's Fermi level, and so lies several eV lower, so it's the distances between the lines here, the substrate's included, that compare with one. A shift is this line less the other, so that a positive one is a higher binding energy. Its initial-state part is the change in the depth of the shell's Kohn–Sham level without a hole, and its final-state part is the rest, which is negative where the hole is better screened. Satellites, multiplets and vibrations are left out.", "method": "Plane-wave PAW DFT in VASP 6.6.1, in r²SCAN, HSE06 and PBEsol, all on that one structure, with a cutoff of 450 eV, real-space projectors, Gaussian smearing of 0.05 eV, the Γ point, and the Coulomb kernel cut off across the vacuum. The PAW files are F, O, Hf_sv_GW and N_GW. Each energy is the difference of two self-consistent total energies, with and without the hole (ΔSCF). The hole is spherical and has no spin, and the rest of the core is frozen. The runs have no spin. The electron leaves the slab. Our own classical correction turns the thin slab, with a hole in every cell, into a thick solid with one hole. It treats the hole as a charge in a layered dielectric (after Komsa and Pasquarello, Phys. Rev. Lett. 110, 095505, 2013), whose permittivity is the slab's own answer to a field in r²SCAN. With a hole the bands' fillings are held, with few or no empty bands, so VASP's warnings of too few bands and of their order are expected. The energy is minimised until a step gains under 3 meV, or for at most 16 steps (twice, if those still gain over 30), in PBEsol from the ground state's orbitals, and then in each other functional from the last one's. That aims at the state which grows out of the ground state, though where the hole pulls an empty level down, electrons can drift into it. Charges are Bader's, from critic2, and count the hole's own. They're only a rough guide to a shift, since a hole makes its atom's basin swell, and the border between two atoms of one element moves easily. So a species' gain of Bader electrons overstates what the hole draws from the slab, most of all where its atom is bonded to the surface. A bond here is a distance within about 0.4 Å of the sum of two covalent radii.", "scale": "The calculation gives only differences, so each functional is made to match one measured line of each element, which no shift depends on: O 1s at 539.9 eV in H2O gas (as given by Ozaki et al., 2016); N 1s at 405.52 eV in NH3 gas (as given by Jana and Herbert, 2023); Hf 4f7/2 at 14.2 eV from the Fermi level in hafnium (as given by the X-Ray Data Booklet), with HSE06 made to match r²SCAN on HfCl4 gas instead. ", "known_errors": "Our lab check was on OH, water and small molecules on oxides, half of them on TiO₂. r²SCAN missed 14 measured shifts between two lines of one element in one sample by 0.30 eV on average, or 11% of their mean size (HSE06 by 0.31 eV and PBEsol by 0.29 eV), and by 1.1 at most, and had the right sign in 14 of the 14 of 0.2 eV or more. It missed 4 distances between lines of unlike elements by 0.34 eV on average, or 0.16% (HSE06 by 0.26 eV and PBEsol by 0.53 eV), and by 0.5 at most. That met our own marks. It had no case like this one, with such a species on this sort of substrate, so these values' errors may be larger. A transition metal's own line in a compound is less sure: r²SCAN missed 6 measured shifts of Ti, Cr, Fe and Co between gases by 0.45 eV on average, or 18% (HSE06 by 0.30 eV). The scale of Hf is set in a metallic crystal, and carries over to other materials less well. On such scales r²SCAN's binding energies of gases were off from measurements by -0.1 to +0.1 eV for Sn, -1.2 to -0.3 eV for Ti, -1.1 to -0.3 eV for Cr, +0.3 to +0.4 eV for Fe and +0.2 to +0.9 eV for Co (at most 0.3%), and no other element was tested. A distance between such a line and another element's has that error too, and shifts between like compounds should be surer. On the molecules by which we chose the PAW files, r²SCAN's shifts differed on average from those of all-electron PySCF, whose whole core relaxes, by 0.03 eV for O (2%; 8 molecules; 0.05 eV in the final-state part alone), 0.04 eV for N (1%; 8 molecules; 0.02 eV in the final-state part alone) and 0.04 eV for Hf (2%; 3 molecules; 0.25 eV in the final-state part alone). In tests on a few insulators and semiconductors, a line moved by 0.03 eV on average and 0.16 at most with the holes twice as far apart, at the same coverage (21 holes, in PBEsol); by 0.03 eV on average and 0.10 at most with a thicker slab (9 holes, in PBEsol); by 0.01 eV on average and 0.08 at most with a finer k-mesh (15 holes, in PBEsol); by 0.03 eV on average and 0.13 at most with a cutoff of 600 eV and exact projectors (9 holes, in r²SCAN). Between our thin slabs of one compound, the distance of the substrate's own lines from each other varies by up to about 0.4 eV (0.7 in SrTiO₃). No shift of a surface species from a free molecule was checked against measurements, and such a one also has the error of the face's vacuum level. The lines are for this coverage, and include the field of the species in the other cells. In three PBEsol tests outside metals, a quarter of the coverage moved a line by 0.14 to 0.37 eV, or 14 to 27% of the species' change to the vacuum level. A line also depends on its structure: bonds 0.02 Å shorter moved one molecule's Hf 4f by 0.22 eV.", "substrate": {"about": "Its own lines are of a hole on one atom near the clean slab's middle, which is only 5 Å under its outermost atoms, moved by their initial-state shifts to the mean of that element's atoms there.", "binding_energy_eV": {"Hf 4f7/2": {"r²SCAN": 22.56, "HSE06": 22.59, "PBEsol": 22.15}, "O 1s": {"r²SCAN": 536.44, "HSE06": 536.48, "PBEsol": 536.52}}, "standard_deviation_of_those_atoms'_levels_in_r²SCAN_eV": {"Hf": 0.04, "O": 0.17}, "electronic_permittivity_in_the_slab's_middle_in_r²SCAN": 4.3, "change_of_the_vacuum_level_from_the_clean_face's_in_r²SCAN_eV": -0.39}, "lines": [{"line": "O 1s", "atom": "O1", "which_is": "O in N2O, bonded to N, and to Hf of the surface", "atoms_like_it_with_itself": 1, "bond_lengths_ang": {"N": [1.2], "surface Hf": [2.46]}, "height_over_the_clean_face's_outermost_heavy_atom_ang": 1.1, "binding_energy_eV": {"r²SCAN": 541.57, "HSE06": 541.51, "PBEsol": 541.45}, "shifts": [{"from": "the substrate's own line", "eV": {"r²SCAN": 5.13, "HSE06": 5.03, "PBEsol": 4.94}, "initial-state_part_in_r²SCAN_eV": 3.23, "final-state_part_in_r²SCAN_eV": 1.9}, {"from": "free N2O's O bonded to N", "eV": {"r²SCAN": -0.24, "HSE06": -0.17, "PBEsol": -0.37}, "initial-state_part_in_r²SCAN_eV": 1.32, "final-state_part_in_r²SCAN_eV": -1.56}], "in_r²SCAN": {"bader_charge_without_and_with_the_hole_e": [-0.42, -0.26], "species'_gain_of_bader_electrons_with_the_hole": 0.13, "correction_for_the_hole's_images_already_included_eV": 3.35}}, {"line": "N 1s", "atom": "N2", "which_is": "N in N2O, bonded to N and O", "atoms_like_it_with_itself": 1, "bond_lengths_ang": {"N": [1.12], "O": [1.2]}, "height_over_the_clean_face's_outermost_heavy_atom_ang": 1.7, "doubt": "Its energy was slow to settle, probably as electrons drifted into a level that the hole pulls down. So every functional's value may include some or all of that transfer, and a measured line may be split, or lie higher. ", "binding_energy_eV": {"r²SCAN": 411.73, "HSE06": 412.19, "PBEsol": 411.49}, "shifts": [{"from": "free N2O's N bonded to N and O", "eV": {"r²SCAN": -0.87, "HSE06": -0.67, "PBEsol": -0.9}, "initial-state_part_in_r²SCAN_eV": 1.09, "final-state_part_in_r²SCAN_eV": -1.96}], "in_r²SCAN": {"bader_charge_without_and_with_the_hole_e": [-0.09, -0.38], "species'_gain_of_bader_electrons_with_the_hole": 0.32, "correction_for_the_hole's_images_already_included_eV": 3.21}}, {"line": "N 1s", "atom": "N3", "which_is": "N in N2O, bonded to N", "atoms_like_it_with_itself": 1, "bond_lengths_ang": {"N": [1.12]}, "height_over_the_clean_face's_outermost_heavy_atom_ang": 2.3, "doubt": "Its energy was slow to settle, probably as electrons drifted into a level that the hole pulls down. So every functional's value may include some or all of that transfer, and a measured line may be split, or lie higher. ", "binding_energy_eV": {"r²SCAN": 408.11, "HSE06": 408.52, "PBEsol": 407.94}, "shifts": [{"from": "free N2O's N bonded to N", "eV": {"r²SCAN": -0.41, "HSE06": -0.21, "PBEsol": -0.53}, "initial-state_part_in_r²SCAN_eV": 1.35, "final-state_part_in_r²SCAN_eV": -1.76}], "in_r²SCAN": {"bader_charge_without_and_with_the_hole_e": [0.54, -0.14], "species'_gain_of_bader_electrons_with_the_hole": 0.24, "correction_for_the_hole's_images_already_included_eV": 3.28}}, {"line": "Hf 4f7/2", "atom": "Hf4", "which_is": "surface Hf bonded to 4 O and 2 F, and to O of the species", "atoms_like_it_with_itself": 1, "bond_lengths_ang": {"O": [1.93, 2.04, 2.12, 2.2], "F": [2.1, 2.16], "species O": [2.46]}, "height_over_the_clean_face's_outermost_heavy_atom_ang": -1.1, "binding_energy_eV": {"r²SCAN": 22.76, "HSE06": 22.79, "PBEsol": 22.35}, "shifts": [{"from": "the substrate's own line", "eV": {"r²SCAN": 0.2, "HSE06": 0.2, "PBEsol": 0.2}, "initial-state_part_in_r²SCAN_eV": -0.1, "final-state_part_in_r²SCAN_eV": 0.3}], "in_r²SCAN": {"bader_charge_without_and_with_the_hole_e": [2.65, 2.83], "correction_for_the_hole's_images_already_included_eV": 2.87}}], "agreement_of_the_functionals": {"shifts_whose_sign_they_agree_on": 5, "shifts_whose_sign_they_disagree_on": 0, "their_mean_span": "0.19 eV, or 14% of the shifts' mean size"}, "clean_face's_top_atoms'_binding_energies_in_r²SCAN_eV": ["Hf bonded to 4 O and 2 F, 1.1 Å deep: 22.73", "O bonded to 2 Hf, 0.2 Å deep: 535.68", "Hf bonded to 5 O and 2 F, 1.4 Å deep: 22.87", "O bonded to 3 Hf, 1.7 Å deep: 536.38", "O bonded to 4 Hf, 2.5 Å deep: 536.84"], "structure": {"about": "In Å, with z along the outward normal. The atoms with lines are numbered, and the rest of the species and the slab's nearest atoms follow.", "cell_ang": [[10.179, 0.0, 0.0], [0.0, 10.368, 0.0], [0.0, 0.0, 23.0]], "atoms": ["O1 0.00 0.00 0.00", "N2 0.83 -0.60 0.61", "N3 1.60 -1.14 1.22", "Hf4 -1.02 -0.62 -2.14", "O -2.36 0.49 -1.31", "O 0.32 0.75 -2.82", "F -1.99 -2.12 -1.04", "O -1.56 -2.14 -3.52", "F 0.65 -1.94 -1.74", "O -2.02 0.38 -3.83", "F 3.10 -2.12 -1.09", "O 2.81 0.49 -1.29", "Hf -3.08 1.87 -2.48", "Hf -0.44 1.48 -4.74", "Hf -3.06 -3.32 -2.45", "Hf -2.67 -1.14 -5.17"]}, "run_times": ["the ground state of a slab in VASP, in PBEsol and then r²SCAN and then HSE06, with its answer to a field (107 atoms): 2,186 s on 16 vCPUs (AMD EPYC).", "a core hole of a slab in VASP, in PBEsol and then r²SCAN and then HSE06, 4 runs (107 atoms): 1,135 to 4,035 s each on 16 vCPUs (AMD EPYC, Intel Xeon)."]}